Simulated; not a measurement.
{"formula": "Cs2BiCuCl6", "space_group": "Fm-3m", "property": "refractive index and optical absorption", "method": {"name": "r²SCAN+rVV10 by independent particles, moved to HSE06's gap, without excitons, local fields, phonons or spin–orbit coupling", "program": "dft", "known_error": "In our tests on 54 crystals with direct gaps over 1.2 eV, it missed the refractive index measured below the gap by 3% on average, while Abbe numbers were about a quarter too high, and absorption near the edge was often only half the measured."}, "notes": ["If p, d or f levels of Bi form a band edge, spin–orbit coupling mixes them, which can brighten a weak or forbidden transition, though not one that parity forbids.", "The onsets share the error of HSE06's gap. In our tests on 56 compounds of Tl, Pb or Bi, HSE06 without spin–orbit coupling missed the measured gap by 0.5 eV on average, and was usually too wide.", "The remaining notes are on the crystal's structure and ground state.", "r²SCAN binds monovalent Cu in halides too weakly against divalent Cu and the metal, by 0.3 to 0.5 eV for each Cu atom in our tests against measurement. So it makes the real CuCl, CuBr and CuI unstable, and halides with less Cu too stable.", "r²SCAN+rVV10 puts Cu's and Ag's filled d levels too high, so such a compound's gap is typically 1 to 2 eV too narrow, and can close.", "With spin–orbit coupling a gap in r²SCAN+rVV10 is usually too narrow, so it needn't be nearer the real one than the gap without."], "caution": "Some of these results are doubtful; see the notes after them.", "values": {"refractive_index_at_long_wavelengths": 2.12, "electronic_permittivity": 4.48, "refractive_index_at_589_nm": 2.28, "abbe_number": null, "onset_of_direct_absorption_at_1_per_μm_eV": 3.19, "onset_above_band_gap_eV": 1.1, "onset_of_direct_absorption_at_10_per_μm_eV": 3.22, "direct_absorption_at_589_nm_per_μm": 0, "efficiency_of_an_ideal_solar_cell_0.5_μm_thick_by_direct_absorption_percent": 1.7}, "structure": {"cell": {"a": 10.408}, "sites": [["Cs", "8c", 0.25, 0.25, 0.25], ["Bi", "4a", 0, 0, 0], ["Cu", "4b", 0.5, 0.5, 0.5], ["Cl", "24e", 0.261, 0, 0]], "relaxed_in": "r²SCAN+rVV10", "starting_structure": "a calculated one from the Materials Project"}, "ground_state": {"method": "r²SCAN+rVV10", "program": "dft", "energy_above_hull_meV_per_atom": 2, "magnetic_order": "none"}, "notes_on_the_results": {"notes": ["Every transition is moved up by 1.21 eV, which makes the least direct gap 3.19 eV, as in HSE06. The band gap in HSE06 is 2.09 eV, and without phonons nothing is absorbed between the two.", "The transition across r²SCAN+rVV10's least direct gap, at L, is forbidden or nearly so: its Kane energy 2|p|²/m is under 0.01 eV. The first transition at that point whose mean Kane energy is 1 eV or more lies 1.80 eV higher. But absorption is strong just above that gap, so the transition across the least direct gap doesn't describe the edge.", "Up to 10 eV, the mean ε₂, smoothed by 0.1 eV, has 5 peaks, of which the lowest in energy and the most prominent are 7.6 at 3.5 eV, 7.2 at 4.0 eV, 2.3 at 5.8 eV and 3.6 at 7.1 eV.", "The index rises by 0.1746 from 656 to 486 nm, for an Abbe number of 7.3, which doesn't count, since with phonons the crystal would absorb some of that light across its indirect gap.", "Sunlight (AM1.5G) offers 12.6 mA/cm² above the band gap of 2.09 eV, of which a film 500 nm thick on a mirror, with no reflection at its front, absorbs 1.1 by direct transitions. With only the radiative loss of a perfect absorber with that gap, a film's efficiency would be 1.7%. With so indirect a gap a real film also absorbs with a phonon's help, as silicon does, and could be far more efficient.", "Spin–orbit coupling, which is left out, narrows the least direct gap by 1.10 eV, and may move the onsets by as much. The absorption at 589 nm could then be much stronger. A solar cell's efficiency could be far from this one."]}, "run_times": {"this_property": ["HSE06 single point (10 atoms, 4×4×4 k-mesh): 11 s on 16 vCPUs (AMD EPYC).", "r²SCAN+rVV10 single point with independent-particle optics (10 atoms, 4×4×4 k-mesh, 98 bands, k·p interpolation between the k-points): 19 s on 4 vCPUs (AMD EPYC).", "r²SCAN+rVV10 single point with independent-particle optics (10 atoms, 4×4×4 k-mesh, 1 k-point for the optics, 19 empty bands): 16 s on 4 vCPUs (AMD EPYC).", "Together these used 5.3 vCPU-minutes."]}}